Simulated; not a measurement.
{"formula": "MgSiP2", "space_group": "I-42d", "property": "point defect", "of": {"defect": "Yb on Mg's site"}, "method": {"name": "r²SCAN supercell at one k-point, searched from several starting structures in PBEsol, corrected for its size, and set against HSE06's band edges", "program": "VASP 6.6.1, with our DFT code for the band edges and the permittivity, and pydefect 0.10.1 for the correction", "known_error": "Levels of a 4f shell weren't checked against measurement, but in r²SCAN Eu's lay 1.1 and 2.9 eV nearer the valence band, in two crystals, than an empirical model of spectra puts them; formation energies were 0.5 eV off for Schottky and Frenkel pairs, nearly all in halides, and a like calculation of neutral oxygen vacancies was 0.8 eV off."}, "notes": ["Charges from +4 to −2 were calculated, in a supercell of 48 atoms whose images lie 10.4 Å apart. There, at one mean-value k-point, away from Γ, VASP relaxed 26 defect structures with PBEsol, and then, with r²SCAN, the best at each charge that the defect held. A relaxation stops, often at its first step in the second functional, once it is predicted to gain under 4 meV more in the first or 8 meV in the second, and that gain is counted. One that runs out of steps may have up to 50 meV left. The size correction (after Kumagai and Oba) uses a static permittivity of 10.0 to 10.4 by axis.", "An electron that might trap itself beside it wasn't sought. Only the nearest neighbours are listed, so longer bonds may be left out.", "The remaining notes are on the crystal's structure and ground state.", "The gap in r²SCAN is typically 20 to 30% too narrow, by our tests."], "caution": "Some of these results are doubtful; see the notes after them.", "structure": {"cell": {"a": 5.722, "c": 10.192}, "sites": [["Mg", "4a", 0, 0, 0], ["Si", "4b", 0, 0, 0.5], ["P", "8d", 0.2927, 0.25, 0.125]], "relaxed_in": "r²SCAN", "starting_structure": "a calculated one from the Open Quantum Materials Database"}, "values": {"stable_charges": null, "transition_levels": null, "formation_energy_with_fermi_level_at_valence_band_top_eV": null, "formation_energy_with_fermi_level_in_mid_gap_eV": null}, "ground_state": {"method": "r²SCAN", "program": "our DFT code", "energy_above_hull_meV_per_atom": 0, "magnetic_order": "none"}, "notes_on_the_results": {"notes": ["The band edges are HSE06's, by our DFT code, 2.0 eV apart. Aligned by the mean electrostatic potential, HSE06's valence-band top lies 0.31 eV below r²SCAN's, and its conduction-band bottom 0.06 eV above r²SCAN's, whose gap is 1.62 eV with the supercell's settings. Unless it is said below, a deep level stays put while those edges move, so its depth changes by that edge's shift.", "The defect's levels aren't settled, since at a charge of +4 and +1 a run didn't finish or didn't settle.", "The study goes on without counting those runs of the defect, so none of the numbers below is settled. As the Fermi level rises through the gap, the defect's charge goes from +1 to 0. (+1/0) lies 0.82 eV above the valence-band top and 1.18 eV below the conduction-band bottom.", "At a charge of 0, it has 4 P at 2.70 Å, where Mg had 4 P at 2.54 Å. At a charge of +1, with one unpaired electron and 70% of the atoms' spin on one Yb, it has 4 P at 2.64 to 2.82 Å, where Mg had 4 P at 2.54 Å, and lies 0.7 Å off the site.", "Formation energy, not settled: 1.10 eV with the Fermi level in mid-gap (0.28 eV at the valence-band top and 1.10 eV at the conduction-band bottom), under the conditions of growth that favour the defect most, with chemical potentials, counted from the elements at 0 K, of −2.95 eV for Yb and −1.63 eV for Mg, in equilibrium with solid SiP₂ from the Materials Project and solid Yb₃Si₂P₄ (structure by analogy).", "At a charge of +1 the defect can capture an electron from the conduction-band bottom, which frees 1.18 eV. Its luminescence isn't settled, since its levels aren't, so these numbers are only for information. The atoms then move, by 9.8 amu^½ Å in mass-weighted distance, and give 0.24 eV to phonons, so the emission peaks at 0.93 eV. Of that relaxation, 0.06 eV is the correction for the cell's size, mostly for the ions' polarisation beyond it. The motion and its forces are only those within the cell. By the forces that set off that motion, the phonons' mean energy is 24 meV, and so the Huang–Rhys factor is 10.0. That makes the band 0.18 eV wide at half its height in the cold, and 0.27 eV at 300 K. The two states' parabolas cross 0.89 eV up, which is the classical barrier to capture without light. Any error in HSE06's gap passes into these energies.", "At a charge of +4 and +1 at least one starting structure didn't settle, or rearranged the whole cell, and is left out. Where Yb has a partly filled d or f shell, its levels are less sure, since r²SCAN misplaces such a shell. Spin–orbit coupling is left out, though it is strong in the f shell of Yb."]}, "run_times": {"this_property": ["Our DFT code, r²SCAN single point (8 atoms, 75 k-points): 5 s on 4 vCPUs (AMD EPYC).", "Our DFT code, HSE06 single point with band energies (8 atoms, 75 k-points, bands at 4 k-points): 31 s on 16 vCPUs (AMD EPYC).", "Our DFT code, r²SCAN single point with band energies (8 atoms, 5×5×5 k-mesh, bands at 4 k-points): 7 s on 4 vCPUs (AMD EPYC).", "Our DFT code, r²SCAN DFPT Γ-point phonons, permittivity and Born charges with their ground state (8 atoms, 5×5×5 k-mesh, 5×5×5 k-mesh for the density and further k-points of its own for the field's response): 1.8 min on 4 vCPUs (Intel Xeon).", "pydefect, finite-size charge corrections, 27 runs: 2 to 3 s each on 4 vCPUs, summing to 60 s.", "Its runs, timed or not, include those on the perfect crystal, and any on an element, but not those behind its hull of competing phases."]}}